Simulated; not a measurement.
{"formula": "Mg5Te4Se", "space_group": "P3m1", "property": "infrared spectrum", "method": {"name": "r²SCAN+rVV10, from the harmonic vibrations at Γ and the Born charges, with the response to a field in r²SCAN", "program": "dft", "known_error": "In our tests of r²SCAN on 200 measured infrared and Raman lines of 41 crystals, half of the frequencies were within 1.6% and nine in ten within 7%, soft ones worst, but no intensity was compared with a measurement."}, "notes": ["By symmetry, the optical modes are 19A1 + 19E, seen in both Raman and infrared spectra.", "Only a few kinds of bond are examined in naming a mode's motion, so it may also stretch others.", "The lines are at their harmonic, transverse frequencies. Stability away from Γ wasn't calculated. Intensities are areas, averaged over directions and for a mole of the formula as it's written. A relative one has the largest as 100. Brackets give the direction of the field that is absorbed. Only the main shares of the kinetic energy are given.", "The values leave out spin–orbit coupling.", "The remaining notes are on the crystal's structure and ground state.", "The gap in r²SCAN+rVV10 is typically 20 to 30% too narrow, by our tests.", "With spin–orbit coupling a gap in r²SCAN+rVV10 is usually too narrow, so it needn't be nearer the real one than the gap without."], "caution": "Some of these results are doubtful; see the notes after them.", "values": {"infrared_active_lines": 38, "strongest_line_cm-1": 250, "its_intensity_km_per_mol": 1085, "total_intensity_km_per_mol": 2695, "highest_polar_longitudinal_frequency_cm-1": 319, "lines": [{"frequency_cm-1": 15, "symmetry": "E (⊥ c)", "relative_intensity": 0, "raman_active": true, "kinetic_energy": "Te 69%, Mg 17%"}, {"frequency_cm-1": 16, "symmetry": "E (⊥ c)", "relative_intensity": 0, "raman_active": true, "kinetic_energy": "Te 78%, Mg 16%"}, {"frequency_cm-1": 28, "symmetry": "E (⊥ c)", "relative_intensity": 0, "raman_active": true, "kinetic_energy": "Te 73%, Mg 17%"}, {"frequency_cm-1": 28, "symmetry": "E (⊥ c)", "relative_intensity": 0, "raman_active": true, "kinetic_energy": "Te 80%, Mg 16%"}, {"frequency_cm-1": 35, "symmetry": "E (⊥ c)", "relative_intensity": 0, "raman_active": true, "kinetic_energy": "Te 82%, Mg 16%"}, {"frequency_cm-1": 36, "symmetry": "E (⊥ c)", "relative_intensity": 0, "raman_active": true, "kinetic_energy": "Te 83%, Mg 16%"}, {"frequency_cm-1": 37, "symmetry": "A1 (∥ c)", "relative_intensity": 0, "raman_active": true, "kinetic_energy": "Te 78%, Mg 16%"}, {"frequency_cm-1": 38, "symmetry": "E (⊥ c)", "relative_intensity": 0, "raman_active": true, "kinetic_energy": "Te 84%, Mg 16%"}, {"frequency_cm-1": 39, "symmetry": "A1 (∥ c)", "relative_intensity": 0, "raman_active": true, "kinetic_energy": "Te 67%, Mg 17%, Se 16%"}, {"frequency_cm-1": 49, "symmetry": "E (⊥ c)", "relative_intensity": 0, "raman_active": true, "kinetic_energy": "Se 56%, Te 23%, Mg 21%"}, {"frequency_cm-1": 51, "symmetry": "E (⊥ c)", "relative_intensity": 0, "raman_active": true, "kinetic_energy": "Se 48%, Te 32%, Mg 20%"}, {"frequency_cm-1": 71, "symmetry": "A1 (∥ c)", "relative_intensity": 0, "raman_active": true, "kinetic_energy": "Te 84%"}, {"frequency_cm-1": 75, "symmetry": "A1 (∥ c)", "relative_intensity": 0, "raman_active": true, "kinetic_energy": "Te 72%"}, {"frequency_cm-1": 98, "symmetry": "A1 (∥ c)", "relative_intensity": 0, "raman_active": true, "kinetic_energy": "Te 89%"}, {"frequency_cm-1": 106, "symmetry": "A1 (∥ c)", "relative_intensity": 0, "raman_active": true, "kinetic_energy": "Te 73%, Se 18%"}, {"frequency_cm-1": 119, "symmetry": "A1 (∥ c)", "relative_intensity": 0, "raman_active": true, "kinetic_energy": "Te 94%"}, {"frequency_cm-1": 124, "symmetry": "A1 (∥ c)", "relative_intensity": 0, "raman_active": true, "kinetic_energy": "Te 51%, Se 41%"}, {"frequency_cm-1": 135, "symmetry": "A1 (∥ c)", "relative_intensity": 0, "raman_active": true, "kinetic_energy": "Se 50%, Te 44%"}, {"frequency_cm-1": 225, "symmetry": "E (⊥ c)", "relative_intensity": 29, "raman_active": true, "kinetic_energy": "Mg 76%, Se 23%", "motion": "stretches Mg–Se"}, {"frequency_cm-1": 225, "symmetry": "E (⊥ c)", "relative_intensity": 0, "raman_active": true, "kinetic_energy": "Mg 77%, Se 23%", "motion": "stretches Mg–Se"}, {"frequency_cm-1": 238, "symmetry": "A1 (∥ c)", "relative_intensity": 78, "raman_active": true, "kinetic_energy": "Mg 85%"}, {"frequency_cm-1": 247, "symmetry": "E (⊥ c)", "relative_intensity": 0, "raman_active": true, "kinetic_energy": "Mg 84%, Te 16%"}, {"frequency_cm-1": 247, "symmetry": "E (⊥ c)", "relative_intensity": 0, "raman_active": true, "kinetic_energy": "Mg 85%, Te 15%"}, {"frequency_cm-1": 248, "symmetry": "E (⊥ c)", "relative_intensity": 1, "raman_active": true, "kinetic_energy": "Mg 85%, Te 15%"}, {"frequency_cm-1": 248, "symmetry": "E (⊥ c)", "relative_intensity": 1, "raman_active": true, "kinetic_energy": "Mg 85%, Te 15%"}, {"frequency_cm-1": 249, "symmetry": "E (⊥ c)", "relative_intensity": 16, "raman_active": true, "kinetic_energy": "Mg 85%"}, {"frequency_cm-1": 249, "symmetry": "E (⊥ c)", "relative_intensity": 11, "raman_active": true, "kinetic_energy": "Mg 84%, Te 16%"}, {"frequency_cm-1": 250, "symmetry": "E (⊥ c)", "relative_intensity": 0, "raman_active": true, "kinetic_energy": "Mg 84%, Te 16%"}, {"frequency_cm-1": 250, "symmetry": "E (⊥ c)", "relative_intensity": 100, "raman_active": true, "kinetic_energy": "Mg 84%, Te 16%"}, {"frequency_cm-1": 270, "symmetry": "A1 (∥ c)", "relative_intensity": 1, "raman_active": true, "kinetic_energy": "Mg 94%"}, {"frequency_cm-1": 274, "symmetry": "A1 (∥ c)", "relative_intensity": 5, "raman_active": true, "kinetic_energy": "Mg 91%"}, {"frequency_cm-1": 276, "symmetry": "A1 (∥ c)", "relative_intensity": 0, "raman_active": true, "kinetic_energy": "Mg 96%"}, {"frequency_cm-1": 279, "symmetry": "A1 (∥ c)", "relative_intensity": 0, "raman_active": true, "kinetic_energy": "Mg 94%"}, {"frequency_cm-1": 283, "symmetry": "A1 (∥ c)", "relative_intensity": 0, "raman_active": true, "kinetic_energy": "Mg 91%"}, {"frequency_cm-1": 288, "symmetry": "A1 (∥ c)", "relative_intensity": 0, "raman_active": true, "kinetic_energy": "Mg 88%"}, {"frequency_cm-1": 292, "symmetry": "A1 (∥ c)", "relative_intensity": 0, "raman_active": true, "kinetic_energy": "Mg 86%"}, {"frequency_cm-1": 312, "symmetry": "A1 (∥ c)", "relative_intensity": 4, "raman_active": true, "kinetic_energy": "Mg 83%", "motion": "stretches Mg–Se"}, {"frequency_cm-1": 317, "symmetry": "A1 (∥ c)", "relative_intensity": 0, "raman_active": true, "kinetic_energy": "Mg 82%, Se 16%", "motion": "stretches Mg–Se"}]}, "structure": {"cell": {"a": 4.49, "c": 36.491}, "sites": [["Mg", "1a", 0, 0, 0], ["Mg", "1a", 0, 0, 0.1911], ["Mg", "1a", 0, 0, 0.3821], ["Mg", "1a", 0, 0, 0.5881], ["Mg", "1a", 0, 0, 0.794], ["Mg", "1b", "1/3", "2/3", 0.0878], ["Mg", "1b", "1/3", "2/3", 0.2788], ["Mg", "1b", "1/3", "2/3", 0.4851], ["Mg", "1b", "1/3", "2/3", 0.691], ["Mg", "1b", "1/3", "2/3", 0.897], ["Te", "1a", 0, 0, 0.1145], ["Te", "1a", 0, 0, 0.3056], ["Te", "1a", 0, 0, 0.5115], ["Te", "1a", 0, 0, 0.7175], ["Te", "1a", 0, 0, 0.9234], ["Te", "1b", "1/3", "2/3", 0.4085], ["Te", "1b", "1/3", "2/3", 0.6145], ["Te", "1b", "1/3", "2/3", 0.8205], ["Se", "1b", "1/3", "2/3", 0.0175], ["Se", "1b", "1/3", "2/3", 0.2086]], "relaxed_in": "r²SCAN+rVV10", "starting_structure": "a calculated one from the Alexandria database"}, "ground_state": {"method": "r²SCAN+rVV10", "program": "dft", "energy_above_hull_meV_per_atom": 19, "magnetic_order": "none"}, "notes_on_the_results": {"notes": ["The Born charges, as means over directions and each element's atoms, are 1.92 for Mg, −1.88 for Te and −2.06 for Se.", "The lowest vibration at Γ, at 15 cm⁻¹, is too near zero to tell whether the crystal would distort."]}, "run_times": {"this_property": ["r²SCAN+rVV10 finite-difference Γ-point phonons with their ground state (20 atoms, 36 k-points): 5.7 min on 16 vCPUs (AMD EPYC).", "r²SCAN DFPT permittivity and Born charges with their ground state (20 atoms, 36 k-points, further k-points of its own for the field's response): 88 s on 16 vCPUs (AMD EPYC).", "Together these used 1.9 vCPU-hours."]}}